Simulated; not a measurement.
{"property": "core-level binding energies and their shifts (XPS)", "surface": "amorphous InGaZnO₄ with 6.9 OH per nm²", "species": "What this step leaves on the surface.", "step": "Later ligand exchange, on amorphous InGaZnO₄ with 6.9 OH per nm²: first WF₆ binds at O–H and loses F as HF; and in this step the grafted group loses F as HF to another O–H", "equation": "O–H* + O–WF₅* → (O)₂WF₄* + HF", "notation": "A star marks what is bound to the surface. The atoms before a grafted atom count the surface's hydrogens that its ligands have taken, and it may be bonded to more.", "molecules": ["WF₆, tungsten hexafluoride", "HF, hydrogen fluoride"], "structure_from": "r²SCAN+rVV10 in our DFT code relaxed it, after a search with a learned potential. In that functional the step's energy is +0.54 eV, where a negative one is downhill. That doesn't show that the step occurs, and the product may have lower forms.", "series": ["Core levels after a step on several surfaces: first WF₆ binds at X–H and loses F as HF; and in this step the grafted group loses F as HF to another X–H, changing the surface", "Core levels after a step on amorphous InGaZnO₄ with 6.9 OH per nm²: first MF₆ binds at O–H and loses F as HF; and in this step the grafted group loses F as HF to another O–H, changing the central atom M", "Core levels after a step on amorphous InGaZnO₄ with 6.9 OH per nm²: WF₆ loses one F after another, the first as it arrives from the gas, changing the number of ligands already lost"], "slab": "The slab was cut from a glass that the learned potential PET-MAD-S 1.6 quenched from the melt, and that r²SCAN+rVV10 relaxed to zero stress. Its lower part is held, and carries three split water molecules. That potential placed the water, and annealed the slab, and r²SCAN+rVV10 then chose among several forms. Here its cell has 55 O, 12 Zn, 12 In, 12 Ga, 12 H, W and 4 F in all, on 1.16 nm², which makes 0.86 of the added species per nm². This is one patch of 1.2 nm² of one glass, whose sites differ from each other and from other patches'. The clean face is metastable, as a rearranged form of a slab of 105 atoms lies about 0.4 eV lower in r²SCAN+rVV10.", "definition": "A binding energy is the energy that takes one electron out of that atom's core shell, with the other electrons relaxed and the nuclei held, as in the main line of an X-ray photoelectron spectrum (XPS). It counts from the clean face's vacuum level, with the substrate's own lines held where they are on the clean face, as spectra are aligned in practice. A measured spectrum counts from the sample's Fermi level, and so lies several eV lower, so it's the distances between the lines here, the substrate's included, that compare with one. A shift is this line less the other, so that a positive one is a higher binding energy. Its initial-state part is the change in the depth of the shell's Kohn–Sham level without a hole, and its final-state part is the rest, which is negative where the hole is better screened. Satellites, multiplets and vibrations are left out.", "method": "Plane-wave PAW DFT in VASP 6.6.1, in r²SCAN, HSE06 and PBEsol, all on that one structure, with a cutoff of 450 eV, real-space projectors, Gaussian smearing of 0.05 eV, the Γ point, and the Coulomb kernel cut off across the vacuum. The PAW files are O, Zn, In_d, Ga_d, H, W_sv_GW and F. Each energy is the difference of two self-consistent total energies, with and without the hole (ΔSCF). The hole is spherical and has no spin, and the rest of the core is frozen. The runs have no spin. The electron leaves the slab. Our own classical correction turns the thin slab, with a hole in every cell, into a thick solid with one hole. It treats the hole as a charge in a layered dielectric (after Komsa and Pasquarello, Phys. Rev. Lett. 110, 095505, 2013), whose permittivity is the slab's own answer to a field in r²SCAN. With a hole the bands' fillings are held, with few or no empty bands, so VASP's warnings of too few bands and of their order are expected. The energy is minimised until a step gains under 3 meV, or for at most 16 steps (twice, if those still gain over 30), in PBEsol from the ground state's orbitals, and then in each other functional from the last one's. That aims at the state which grows out of the ground state, though where the hole pulls an empty level down, electrons can drift into it. Charges are Bader's, from critic2, and count the hole's own. They're only a rough guide to a shift, since a hole makes its atom's basin swell, and the border between two atoms of one element moves easily. So a species' gain of Bader electrons overstates what the hole draws from the slab, most of all where its atom is bonded to the surface. A bond here is a distance within about 0.4 Å of the sum of two covalent radii.", "scale": "The calculation gives only differences, so each functional is made to match one measured line of each element, which no shift depends on: W 4f7/2 at 31.4 eV from the Fermi level in tungsten (as given by the X-Ray Data Booklet), with HSE06 made to match r²SCAN on a smaller cell of it; F 1s at 694.31 eV in HF gas (as given by Beach, 1985); O 1s at 539.9 eV in H2O gas (as given by Ozaki et al., 2016); Ga 2p3/2 at 1116.4 eV from the Fermi level in gallium (as given by the X-Ray Data Booklet), with HSE06 made to match r²SCAN on GaMe3 gas instead; In 3d5/2 at 443.9 eV from the Fermi level in indium (as given by the X-Ray Data Booklet), with HSE06 made to match r²SCAN on InMe3 gas instead; Zn 2p3/2 at 1021.8 eV from the Fermi level in zinc (as given by the X-Ray Data Booklet), with HSE06 made to match r²SCAN on ZnMe2 gas instead. ", "known_errors": "Our lab check was on OH, water and small molecules on oxides, half of them on TiO₂. r²SCAN missed 14 measured shifts between two lines of one element in one sample by 0.30 eV on average, or 11% of their mean size (HSE06 by 0.31 eV and PBEsol by 0.29 eV), and by 1.1 at most, and had the right sign in 14 of the 14 of 0.2 eV or more. It missed 4 distances between lines of unlike elements by 0.34 eV on average, or 0.16% (HSE06 by 0.26 eV and PBEsol by 0.53 eV), and by 0.5 at most. That met our own marks. It had no case like this one, with such a species on this sort of substrate, so these values' errors may be larger. A transition metal's own line in a compound is less sure: r²SCAN missed 6 measured shifts of Ti, Cr, Fe and Co between gases by 0.45 eV on average, or 18% (HSE06 by 0.30 eV). The scale of W, Ga, In and Zn is set in a metallic crystal, and carries over to other materials less well. On such scales r²SCAN's binding energies of gases were off from measurements by -0.1 to +0.1 eV for Sn, -1.2 to -0.3 eV for Ti, -1.1 to -0.3 eV for Cr, +0.3 to +0.4 eV for Fe and +0.2 to +0.9 eV for Co (at most 0.3%), and no other element was tested. A distance between such a line and another element's has that error too, and shifts between like compounds should be surer. On the molecules by which we chose the PAW files, r²SCAN's shifts differed on average from those of all-electron PySCF, whose whole core relaxes, by 0.07 eV for W (1%; 4 molecules; 0.03 eV in the final-state part alone), 0.03 eV for F (3%; 8 molecules; 0.01 eV in the final-state part alone), 0.03 eV for O (2%; 8 molecules; 0.05 eV in the final-state part alone), 0.04 eV for Ga (2%; 4 molecules; 0.29 eV in the final-state part alone), 0.04 eV for In (2%; 3 molecules; 0.08 eV in the final-state part alone) and 0.14 eV for Zn (6%; 3 molecules; 0.29 eV in the final-state part alone). In tests on a few insulators and semiconductors, a line moved by 0.03 eV on average and 0.16 at most with the holes twice as far apart, at the same coverage (21 holes, in PBEsol); by 0.03 eV on average and 0.10 at most with a thicker slab (9 holes, in PBEsol); by 0.01 eV on average and 0.08 at most with a finer k-mesh (15 holes, in PBEsol); by 0.03 eV on average and 0.13 at most with a cutoff of 600 eV and exact projectors (9 holes, in r²SCAN). Between our thin slabs of one compound, the distance of the substrate's own lines from each other varies by up to about 0.4 eV (0.7 in SrTiO₃). No shift of a surface species from a free molecule was checked against measurements, and such a one also has the error of the face's vacuum level. The lines are for this coverage, and include the field of the species in the other cells. In three PBEsol tests outside metals, a quarter of the coverage moved a line by 0.14 to 0.37 eV, or 14 to 27% of the species' change to the vacuum level. A line also depends on its structure: bonds 0.02 Å shorter moved one molecule's Hf 4f by 0.22 eV.", "substrate": {"about": "Its own lines are of a hole on one atom near the clean slab's middle, which is only 5 Å under its outermost atoms, moved by their initial-state shifts to the mean of that element's atoms there.", "binding_energy_eV": {"In 3d5/2": {"r²SCAN": 448.97, "HSE06": 449.05, "PBEsol": 448.82}, "Ga 2p3/2": {"r²SCAN": 1121.72, "HSE06": 1121.84, "PBEsol": 1121.49}, "Zn 2p3/2": {"r²SCAN": 1025.85, "HSE06": 1025.97, "PBEsol": 1025.75}, "O 1s": {"r²SCAN": 534.55, "HSE06": 534.54, "PBEsol": 534.64}}, "standard_deviation_of_those_atoms'_levels_in_r²SCAN_eV": {"In": 0.35, "Ga": 0.36, "Zn": 0.21, "O": 0.43}, "electronic_permittivity_in_the_slab's_middle_in_r²SCAN": 4.0, "change_of_the_vacuum_level_from_the_clean_face's_in_r²SCAN_eV": 0.44}, "lines": [{"line": "W 4f7/2", "atom": "W1", "which_is": "W in F4W, bonded to 4 F, and to 2 O of the surface", "atoms_like_it_with_itself": 1, "bond_lengths_ang": {"F": [1.85, 1.9, 1.92, 1.93], "surface O": [1.81, 1.82]}, "height_over_the_clean_face's_outermost_heavy_atom_ang": 0.1, "rerun": "So r²SCAN and HSE06 were run again from r²SCAN's own ground state, which stops sooner, with less of that transfer, and those are the values here. Where a transfer is real, the first value may be the better one. PBEsol's correction for the images takes the new dipole too. At first r²SCAN gave 41.51 eV.", "doubt": "Its energy was slow to settle, probably as electrons drifted into a level that the hole pulls down. So every functional's value may include some or all of that transfer, and a measured line may be split, or lie higher. The functionals differ by over 1 eV, which is far more than usual.", "binding_energy_eV": {"r²SCAN": 41.73, "HSE06": 42.28, "PBEsol": 41.03}, "shifts": [{"from": "free WF6's W bonded to 6 F", "eV": {"r²SCAN": -4.14, "HSE06": -4.17, "PBEsol": -4.15}, "initial-state_part_in_r²SCAN_eV": -2.28, "final-state_part_in_r²SCAN_eV": -1.86}], "in_r²SCAN": {"bader_charge_without_and_with_the_hole_e": [3.27, 3.1], "species'_gain_of_bader_electrons_with_the_hole": 0.7, "correction_for_the_hole's_images_already_included_eV": 2.79}}, {"line": "F 1s", "atom": "F2", "which_is": "F in F4W, bonded to W", "atoms_like_it_with_itself": 3, "bond_lengths_ang": {"W": [1.92]}, "hydrogen_bonds": ["accepted from O, 1.77 Å from the H"], "height_over_the_clean_face's_outermost_heavy_atom_ang": 0.5, "binding_energy_eV": {"r²SCAN": 689.93, "HSE06": 690.0, "PBEsol": 689.86}, "shifts": [{"from": "free WF6's F bonded to W", "eV": {"r²SCAN": -3.46, "HSE06": -3.45, "PBEsol": -3.48}, "initial-state_part_in_r²SCAN_eV": -2.31, "final-state_part_in_r²SCAN_eV": -1.15}], "in_r²SCAN": {"bader_charge_without_and_with_the_hole_e": [-0.67, 0.02], "species'_gain_of_bader_electrons_with_the_hole": 0.32, "range_of_the_like_atoms'_initial-state_shifts_from_this_one_eV": [-0.03, 0.32], "correction_for_the_hole's_images_already_included_eV": 2.88}}, {"line": "F 1s", "atom": "F3", "which_is": "F in F4W, bonded to W", "atoms_like_it_with_itself": 1, "bond_lengths_ang": {"W": [1.85]}, "height_over_the_clean_face's_outermost_heavy_atom_ang": 1.9, "doubt": "Its energy was slow to settle, probably as electrons drifted into a level that the hole pulls down. So every functional's value may include some or all of that transfer, and a measured line may be split, or lie higher. ", "binding_energy_eV": {"r²SCAN": 690.57, "HSE06": 690.68, "PBEsol": 690.46}, "shifts": [{"from": "free WF6's F bonded to W", "eV": {"r²SCAN": -2.82, "HSE06": -2.77, "PBEsol": -2.88}, "initial-state_part_in_r²SCAN_eV": -1.62, "final-state_part_in_r²SCAN_eV": -1.2}], "in_r²SCAN": {"bader_charge_without_and_with_the_hole_e": [-0.61, 0.06], "species'_gain_of_bader_electrons_with_the_hole": 0.33, "correction_for_the_hole's_images_already_included_eV": 3.05}}, {"line": "O 1s", "atom": "O4", "which_is": "surface O bonded to Ga, and to W of the species", "atoms_like_it_with_itself": 2, "bond_lengths_ang": {"Ga": [1.83], "species W": [1.82]}, "height_over_the_clean_face's_outermost_heavy_atom_ang": -0.2, "binding_energy_eV": {"r²SCAN": 536.64, "HSE06": 536.77, "PBEsol": 536.59}, "shifts": [{"from": "the substrate's own line", "eV": {"r²SCAN": 2.09, "HSE06": 2.24, "PBEsol": 1.95}, "initial-state_part_in_r²SCAN_eV": 1.56, "final-state_part_in_r²SCAN_eV": 0.53}], "in_r²SCAN": {"bader_charge_without_and_with_the_hole_e": [-1.09, -0.68], "correction_for_the_hole's_images_already_included_eV": 2.82}}], "agreement_of_the_functionals": {"shifts_whose_sign_they_agree_on": 4, "shifts_whose_sign_they_disagree_on": 0, "their_mean_span": "0.11 eV, or 4% of the shifts' mean size"}, "clean_face's_top_atoms'_binding_energies_in_r²SCAN_eV": ["O bonded to H, Ga and In, 2.7 Å deep: 535.99", "O bonded to H, Ga and In, 0.3 Å deep: 537.20", "O bonded to H and Ga, 0.0 Å deep: 536.09", "O bonded to H and Ga, 0.4 Å deep: 536.46", "O bonded to H and 2 Zn, 1.8 Å deep: 536.45", "O bonded to H, In and Zn, 0.5 Å deep: 535.83"], "structure": {"about": "In Å, with z along the outward normal. The atoms with lines are numbered, and the rest of the species and the slab's nearest atoms follow.", "cell_ang": [[10.829, 0.0, 0.0], [0.318, 10.751, 0.0], [0.0, 0.0, 24.0]], "atoms": ["W1 0.00 0.00 0.00", "F2 -1.73 0.76 0.36", "F3 0.34 0.26 1.80", "O4 1.56 -0.88 -0.29", "F -0.69 -0.39 -1.73", "F -0.85 -1.68 0.40", "H -2.43 1.54 -1.07", "O 0.60 1.60 -0.61", "Ga 3.06 -0.62 -1.30", "H -1.59 -3.02 -0.72", "O -2.73 1.68 -1.98", "Zn -1.42 1.57 -3.46", "O -1.76 -3.74 -1.36", "O 0.51 1.56 -3.53", "O 2.90 0.91 -2.28", "O 3.69 -2.09 -2.16", "O -1.21 -2.40 -4.05", "H -3.68 0.33 -2.47", "O 4.81 -0.32 -0.73", "Ga 1.54 2.15 -2.14", "O -2.17 0.32 -4.77", "Ga -0.72 -3.71 -2.90"]}, "run_times": ["the ground state of a slab in VASP, in PBEsol and then r²SCAN and then HSE06, with its answer to a field (108 atoms): 1,476 s on 16 vCPUs (AMD EPYC).", "a core hole of a slab in VASP, in PBEsol and then r²SCAN and then HSE06, 4 runs (108 atoms): 1,344 to 2,374 s each on 16 vCPUs (AMD EPYC).", "a core hole of a slab in VASP, in r²SCAN and then HSE06 (108 atoms): 1,898 s on 16 vCPUs (AMD EPYC)."]}